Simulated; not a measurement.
{"formula": "NiPd2AuAl4", "space_group": "R-3m", "property": "Mössbauer parameters", "of": {"nucleus": "197Au"}, "method": {"name": "r²SCAN", "program": "dft", "known_error": "Those of linear gold(I) were 11 to 38% too small, and those of square-planar gold(III) up to 1.9 mm/s off, most of all where the measured one is near zero."}, "notes": ["Spin–orbit coupling is left out, which can move the gradients at and beside Au. In our tests it moved some heavy elements' by next to nothing, and Bi's in Bi₂Se₃ by over half.", "The line was fitted to shifts from −1.47 to +2.45 mm/s, so one outside that range may be further off."], "values": {"sites": {"Au": {"isomer_shift_mm_per_s": null, "quadrupole_splitting_mm_per_s": 0.26, "Vzz_1e21_V_per_m2": 2.49, "asymmetry": 0, "Vzz_axis": "along c (towards a neighbouring Al)"}}}, "structure": {"cell": {"a": 4.282, "c": 21.283}, "sites": [["Ni", "3a", 0, 0, 0], ["Pd", "6c", 0, 0, 0.2527], ["Au", "3b", 0, 0, 0.5], ["Al", "6c", 0, 0, 0.1183], ["Al", "6c", 0, 0, 0.3708]], "relaxed_in": "r²SCAN", "starting_structure": "a calculated one from the Alexandria database"}, "ground_state": {"method": "r²SCAN", "program": "dft", "energy_above_hull_meV_per_atom": 74, "magnetic_order": "none"}, "notes_on_the_results": {"notes": ["The parameters are for atoms at rest. Velocities are for the γ ray of 77.3 keV. The splitting has the sign of eQVzz, for the ground level's tabulated quadrupole moment Q of +547 mb (Stone, IAEA, INDC(NDS)-0833, 2021).", "At Au the isomer shift comes out as +3.39 mm/s.", "At Au, a coarser mesh of k-points changes the quadrupole splitting by 0.02 mm/s.", "By Löwdin's projections in the DFT code, Au's d orbitals hold 9.57 electrons, and dxy + dx²−y² − (dxz + dyz)/2 − dz² is −0.01, with z along the axis of Vzz. These counts move charge from anions to cations, so they compare only between sites with like neighbours, and to about 0.03 electron. A positive imbalance makes Vzz more positive, but uneven p orbitals, which aren't counted, often outweigh it.", "The isomer shift is against a source in Pt, from the density at the nucleus by a straight line that is fitted to the measured shifts of 12 sites. It misses those by nearly a fifth of their range, so the shift isn't given as a value."]}, "run_times": {"this_property": ["r²SCAN single point with electric field gradients (8 atoms, 4,000 k-points): 2.0 min on 4 vCPUs (Intel Xeon).", "r²SCAN single point with electric field gradients on a coarser k-mesh as a check (8 atoms, 1,728 k-points): 24 s on 4 vCPUs (Intel Xeon).", "r²SCAN single point (8 atoms, 864 k-points): 15 s on 4 vCPUs (AMD EPYC).", "Together these used 11 vCPU-minutes."]}}